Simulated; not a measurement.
{"formula": "SnSe", "space_group": "P2_1/m", "property": "infrared spectrum", "method": {"name": "r²SCAN+rVV10, from the harmonic vibrations at Γ and the Born charges, with the response to a field in r²SCAN", "program": "dft", "known_error": "In our tests of r²SCAN on 200 measured infrared and Raman lines of 41 crystals, half of the frequencies were within 1.6% and nine in ten within 7%, soft ones worst, but no intensity was compared with a measurement."}, "notes": ["Only a few kinds of bond are examined in naming a mode's motion, so it may also stretch others.", "The lines are at their harmonic, transverse frequencies. Stability away from Γ wasn't calculated. Intensities are areas, averaged over directions and for a mole of the formula as it's written. A relative one has the largest as 100, and is null where symmetry forbids the line. Brackets give the direction of the field that is absorbed. Only the main shares of the kinetic energy are given.", "The values leave out spin–orbit coupling."], "caution": "The crystal's structure or ground state is in some doubt; see the notes after the results.", "values": {"infrared_active_lines": 3, "strongest_line_cm-1": 78, "its_intensity_km_per_mol": 452, "total_intensity_km_per_mol": 1024, "highest_polar_longitudinal_frequency_cm-1": 184, "lines": [{"frequency_cm-1": 38, "symmetry": "Ag", "relative_intensity": null, "raman_active": true, "kinetic_energy": "Sn 87%"}, {"frequency_cm-1": 53, "symmetry": "Bg", "relative_intensity": null, "raman_active": true, "kinetic_energy": "Sn 89%"}, {"frequency_cm-1": 78, "symmetry": "Au (∥ b)", "relative_intensity": 100, "raman_active": false, "kinetic_energy": "Se 60%, Sn 40%", "motion": "stretches Sn–Se"}, {"frequency_cm-1": 86, "symmetry": "Ag", "relative_intensity": null, "raman_active": true, "kinetic_energy": "Sn 67%, Se 33%"}, {"frequency_cm-1": 117, "symmetry": "Bu (⊥ b)", "relative_intensity": 66, "raman_active": false, "kinetic_energy": "Se 60%, Sn 40%", "motion": "stretches Sn–Se"}, {"frequency_cm-1": 123, "symmetry": "Bg", "relative_intensity": null, "raman_active": true, "kinetic_energy": "Se 89%", "motion": "stretches Sn–Se"}, {"frequency_cm-1": 125, "symmetry": "Ag", "relative_intensity": null, "raman_active": true, "kinetic_energy": "Se 87%", "motion": "stretches Sn–Se"}, {"frequency_cm-1": 130, "symmetry": "Bu (⊥ b)", "relative_intensity": 61, "raman_active": false, "kinetic_energy": "Se 60%, Sn 40%", "motion": "stretches Sn–Se"}, {"frequency_cm-1": 165, "symmetry": "Ag", "relative_intensity": null, "raman_active": true, "kinetic_energy": "Se 68%, Sn 32%", "motion": "stretches Sn–Se"}]}, "structure": {"cell": {"a": 4.412, "b": 4.167, "c": 6.159, "beta": 108.83}, "sites": [["Sn", "2e", 0.208, 0.25, 0.2369], ["Se", "2e", 0.3439, 0.25, 0.7058]], "relaxed_in": "r²SCAN+rVV10", "starting_structure": "a calculated one from the Alexandria database"}, "ground_state": {"method": "r²SCAN+rVV10", "program": "dft", "energy_above_hull_meV_per_atom": 16, "magnetic_order": "none"}, "notes_on_the_results": {"notes": ["By symmetry, the optical modes are 4Ag + 2Bg, seen in Raman spectra alone; and Au + 2Bu, seen in infrared spectra alone.", "The Born charges, as means over directions and each element's atoms, are 4.05 for Sn and −4.05 for Se.", "The remaining notes are on the crystal's structure and ground state.", "The crystal lies 16 meV per atom above another structure of this formula, one from the Materials Project in space group Pnma.", "In r²SCAN+rVV10, a gap as narrow as this crystal's is often half the real one, or less."]}, "run_times": {"this_property": ["r²SCAN+rVV10 finite-difference Γ-point phonons with their ground state (4 atoms, 216 k-points): 44 s on 16 vCPUs (Intel Xeon).", "r²SCAN DFPT permittivity and Born charges with their ground state (4 atoms, 216 k-points, 480-point k-mesh for the density and further k-points of its own for the field's response): 44 s on 16 vCPUs (AMD EPYC).", "Together these used 23 vCPU-minutes."]}}